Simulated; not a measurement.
{"formula": "Na3Cd3OsO8", "space_group": "R-3m", "property": "orbital make-up of the electronic states", "method": {"name": "r²SCAN, with Löwdin's projections of the states", "program": "our DFT code", "known_error": "In our tests on 61 crystals, our DFT code and VASP agreed within 0.05 eV on a centre and 1 point on a share nine times in ten, but another choice of orbitals often changes a share by 10 to 60% of itself, and typically moves a centre by 0.1 eV, or by 0.3 for an early metal's d and 0.7 for a metal's p."}, "notes": ["Our DFT code projects the states on free atoms' orbitals, made orthogonal by Löwdin's method, and our own script averages over energy, so counts and shares are approximate.", "A shell's centre is the mean energy of the middle 80% of its filled states, over all its element's atoms, and its marks are the means around their 10% and 90% points. Its count includes its share of the bonds, so a formally empty shell has one too.", "What a shell has below the lowest energy that is counted, as in the 2s bands of N, O and F, is left out, so its count can be short.", "In our tests against measurement (in arXiv:1505.05245 and arXiv:2007.11150), r²SCAN put the d states of Zn and Cd 1.6 to 3.2 eV too high.", "Energies are from the Fermi level, and states are counted down to −12 eV, or −17 for Cd 4d. A shell may have gaps between its marks, so its centre is a mean and needn't be a level. Weight in a distant band can pull a mark far out, and the centre too.", "Densities of states are of both spins, and are converged to about 5%, except beside narrow peaks and in dips. Those at the Fermi level are averaged over about 0.1 eV, so beside a steep edge they take in its tail.", "The rest of the states lies in shells that aren't named, such as most elements' outer s, or in no orbital, as between the atoms. Most metals' empty p shells aren't projected on, so their neighbours' counts and shares take in part of that weight.", "These states are calculated without spin–orbit coupling, which would split Os 5d.", "The remaining notes are on the crystal's structure and ground state.", "Without a U, r²SCAN can turn an insulating oxide or halide with moments into a metal.", "The magnetic orders were compared without spin–orbit coupling, which is strong on Os, and can change which is lowest.", "r²SCAN can give a metal moments that are too large, or that the real one lacks, and can choose the wrong order."], "caution": "The crystal's structure or ground state is in some doubt; see the notes after the results.", "values": {"filled_shells": {"Cd 4d": {"electrons_per_atom": 9.9, "centre_eV": -7.67, "lower_mark_eV": -8.1, "upper_mark_eV": -6.0}, "Os 5d": {"electrons_per_atom": 4.9, "centre_eV": -5.98, "lower_mark_eV": -7.7, "upper_mark_eV": -1.3}, "O 2p": {"electrons_per_atom": 5.1, "centre_eV": -3.35, "lower_mark_eV": -6.8, "upper_mark_eV": -1.6}}, "states_at_the_fermi_level_per_eV_per_atom": 0.32, "mean_states_per_eV_per_atom_in_ranges_from_the_fermi_level": {"−1.5 to 0 eV": 0.14, "−0.3 to 0 eV": 0.22, "0 to 0.3 eV": 0.42, "0 to 1.5 eV": 0.22}, "shares_at_the_fermi_level_percent": {"O 2p": 50, "Os 5d": 42, "Cd 4d": 1, "the rest": 7}, "states_at_the_fermi_level_per_eV_per_atom_of_its_element": {"Cd 4d": 0.023, "Os 5d": 2.01, "O 2p": 0.3}}, "structure": {"cell": {"a": 6.657, "c": 15.99}, "sites": [["Na", "9d", 0.5, 0, 0.5], ["Cd", "9e", 0.5, 0, 0], ["Os", "3a", 0, 0, 0], ["O", "6c", 0, 0, 0.2664], ["O", "18h", 0.1347, 0.8653, 0.0682]], "relaxed_in": "r²SCAN", "starting_structure": "a calculated one from the Alexandria database"}, "ground_state": {"method": "r²SCAN", "program": "our DFT code", "energy_above_hull_meV_per_atom": 44, "magnetic_order": "ferromagnetic"}, "notes_on_the_results": {"notes": ["Within 1.5 eV of the Fermi level the density of states, per eV and atom and averaged over about 0.1 eV, is highest (0.94) at the lower end of that range. Within 1.5 eV of the Fermi level it is lowest (0.000) at the upper end of that range.", "The remaining notes are on the crystal's structure and ground state.", "The Os ions lie on a symmetry axis and, by a rough count from the net moment, may have their d level partly filled. Uniform strains that split it led to no clearly lower state, but no run started from a Jahn–Teller distortion that alternates from ion to ion. So r²SCAN could have missed a gap that needs such a distortion, or an order of the orbitals or charges.", "The ground state's Fermi level lies about 0.3 eV above a gap of about 0.9 eV, with 1 electron between them for every 15 atoms."]}, "run_times": {"this_property": ["Our DFT code, r²SCAN single point with density of states (15 atoms, 7×7×7 k-mesh, 12×12×12 k-mesh for the density of states, spin-polarised): 74 s on 16 vCPUs (Intel Xeon)."]}}